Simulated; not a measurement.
{"formula": "Rb2CoCrS4", "space_group": "Fddd", "property": "effective masses", "method": {"name": "r²SCAN+rVV10 without spin–orbit coupling or phonons, as the bare bands' conductivity masses, averaged over each edge's carriers at 300 K", "program": "The DFT code and BoltzTraP2 26.3.1"}, "notes": ["A carrier's mass is the harmonic mean over directions.", "The distance to the next band is the least at one k-point, among the states within 0.1 eV of the edge.", "A density-of-states mass is that of one band with both spins which would hold as many carriers.", "The moments are held in their order, which a real crystal may have lost at 300 K. Another order, even of nearly the same energy, can halve or double a heavy mass.", "Coordinates of k are in the reciprocal axes of the conventional cell.", "The remaining notes are on the crystal's structure and ground state.", "r²SCAN's large moments can open a gap in a chalcogenide or pnictide of Fe, Co or Ni that is really a metal, as FeSe is, though a real gap may also be over twice as wide.", "r²SCAN+rVV10 can choose the wrong magnetic order, or give one to a crystal that really has none."], "caution": "Some of these results are doubtful; see the notes after them.", "structure": {"origin_choice": 2, "cell": {"a": 5.364, "b": 13.087, "c": 23.301}, "sites": [["Rb", "16g", 0.125, 0.125, 0.4469], ["Co", "8a", 0.125, 0.125, 0.125], ["Cr", "8b", 0.125, 0.125, 0.625], ["S", "32h", 0.1165, 0.2818, 0.9285]], "relaxed_in": "r²SCAN+rVV10", "starting_structure": "a calculated one from the Alexandria database"}, "values": {"electron_mass_mₑ": 4.9, "electron_masses_by_direction_mₑ": {"along a": 2.8, "along b": 5.6, "along c": 14}, "electron_density_of_states_mass_mₑ": 4.8, "effective_density_of_conduction_states_at_300_K_per_cm3": 2.6e+20, "conduction_bottom_at": "zone-boundary point k = (0, 0, 1)", "distance_to_the_next_conduction_band_of_its_spin_eV": 0.0, "distance_to_the_conduction_bottom_of_the_other_spin_eV": 1.17, "hole_mass_mₑ": 4.1, "hole_masses_by_direction_mₑ": {"along a": 1.5, "along b": 17, "along c": 37}, "hole_density_of_states_mass_mₑ": 8.5, "effective_density_of_valence_states_at_300_K_per_cm3": 6.2e+20, "valence_top_at": "near k = (0.53, 0.43, 0.01)", "distance_to_the_next_valence_band_of_its_spin_eV": 0.0, "distance_to_the_valence_top_of_the_other_spin_eV": 0.73}, "ground_state": {"method": "r²SCAN+rVV10", "program": "dft", "energy_above_hull_meV_per_atom": 19, "magnetic_order": "ferrimagnetic", "kind_of_order_is_decided_in_this_method": false}, "notes_on_the_results": {"notes": ["Two bands of one spin meet at the conduction bottom, to within 5 meV.", "The valence band comes within 0.02 eV of its top at a point near k = (0.4, 0.25, 0) too.", "HSE06 puts the conduction bottom at Γ, so the electrons' masses may differ from these.", "HSE06 puts the valence top at zone-boundary point k = (0.5, 0.5, 0.5), so the holes' masses may differ from these.", "The gap of these bands, 0.23 eV, is well under HSE06's, 1.33, but HSE06 can overstate the gaps of such compounds, so either may be the nearer.", "The real crystal may be a metal, without these band edges.", "The remaining notes are on the crystal's structure and ground state.", "The magnetic order is undecided, since the lowest states are too close to rank with confidence."], "on_the_method": {"known_error": "We have no test on magnets or on bands as narrow as its electrons' and holes', whose masses depend strongly on the functional, and whose real carriers often hop as small polarons."}}, "run_times": {"this_property": ["r²SCAN+rVV10 single point with band energies, 6 runs (16 atoms, 160 k-points, spin-polarised): from 29 s (bands at 2 k-points) to 2.0 min (bands at 320 k-points) on 16 vCPUs (Intel Xeon), summing to 6.8 min.", "BoltzTraP2, band interpolation and Boltzmann transport (16 atoms, 9 bands, 494 irreducible k-points): 4 s on 4 vCPUs (AMD EPYC).", "Together these used 1.8 vCPU-hours."]}}